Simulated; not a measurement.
{"step": "cyclo[CH(SiH)CHCHCHCH]* → (Cp)* + SiH*", "abbreviations": {"Cp": "cyclopentadienyl, C5H5"}, "face": "δ-Ni₂Si(100)", "about": "Part of a network of reactions for the thermal atomic layer deposition of Ni2Si on itself. The slab was cut from the crystal at rev-vdW-DF2's lattice (a = 5.016, b = 3.715, c = 7.040 Å), and is 6.9 Å thick, with its lowest 44% of atoms held and Ni outermost. In rev-vdW-DF2 it had the lowest surface energy, by only 1 to 3%, of 57 endings of 9 low-index faces that aren't polar, each in its smallest cell, at chemical potentials midway between those of the film's equilibria with its two neighbouring solids. In rev-vdW-DF2's tests of this slab with Cl, CO and an adatom, a finer k-mesh than the energies' moved an energy of adsorption by up to 0.007 eV (0.5%), a wider cell (where the site was the same) by 0.009 eV (0.7%), and more held layers by 0.07 eV (5.0%), where the percentages are of those energies' mean size. The film is taken to be this form of the crystal, though it may grow in another, or be amorphous.", "method": "Plane-wave PAW DFT in our DFT code. rev-vdW-DF2 made the structures and vibrations, from starts that learned potentials proposed, and r²SCAN+rVV10, optB88-vdW and RPBE are single points on those structures. optB88-vdW is close kin to rev-vdW-DF2, so their agreement shows little, and RPBE has no dispersion, so it binds large fragments too weakly. A star marks what is adsorbed. Each fragment is alone in its cell on a clean face, where a film that grows is crowded and rough. Energies are electronic, with no zero-point energy unless they say so. The slab is Ni48Si24, with its lowest 32 atoms held, in a cell of 1.05 nm² by 22.5 Å, with a dipole correction. Its k-mesh is 2×2 shifted for structures and 3×3 for energies, which are extrapolated from a Gaussian smearing of 0.2 eV. Each energy had a search for lower electronic states. rev-vdW-DF2's also tested for a magnet, and the other methods have spin only where it found one. Wavenumbers are with the slab held still, so by the reduced mass the stretch of a bond to one of its atoms is too low, by up to about half where that atom is much the lighter. Reactants and products are each at their lowest found, and apart, from runs that aren't among those timed here. Atoms count as bonded within 1.22 times the sum of their covalent radii plus 0.1 Å, and hollows of different stacking aren't told apart.", "search": "The learned potential PET-MAD began 18 scans and 40 guesses with the bonds half made, and refined the lowest, which it also tried at 24 other places. Another learned potential climbed from 32 copies of the lowest tops. DFT tried 2 of the lowest paths, and a lower one may exist. Moves between sites and conformers are taken to be faster than the step. One calculator jumped between all these structures, which is the likely cause of any warning on its trajectory's energy.", "known_errors": ["Against 15 barriers of small molecules on Ru, Rh, Ir and NiAl, derived from measurements (three are those of functionals that match molecular beams, one of them RPBE), the mean absolute error was 0.41 eV (46% of the mean size) in rev-vdW-DF2, 0.50 (55%) in r²SCAN+rVV10, 0.35 (39%) in optB88-vdW and 0.16 (18%) in RPBE. On average rev-vdW-DF2 put the 7 from the gas 0.56 eV (77%) too low, the 5 splittings on the surface 0.29 eV (31%) too low and the 3 recombinations 0.28 eV (22%) too high. In rev-vdW-DF2, 29 differences between them of over 0.2 eV (0.87 on average) were 58% off, and 86% had the right sign. So rev-vdW-DF2 missed our pass mark (0.2 eV and 25%, with differences under 50% off and 85% right in sign). RPBE met it. Trends between faces are barely tested. No measured case had a halogen, a precursor or a large ligand, or was on Mo or a silicide.", "A random 162 steps were searched again on PET-MAD alone, about three times as hard and from another seed. In rev-vdW-DF2 its top was over 0.1 eV lower (about 14% of a typical barrier) in 24, and that much higher in 11. Only 10 of the lower ones were converged saddles that lead to the products, and those were at most 0.5 eV lower.", "As a test of the program alone, VASP made r²SCAN+rVV10 single points on the same structures for 1099 steps of smaller fragments without spin. Its barriers differed from our DFT code's by a mean 0.004 eV (0.6% of their mean size), and by at most 0.03."], "outcome": "The top is a saddle that was converged on DFT's forces, with a negative curvature along its mode. DFT relaxations from its two sides gave the structures before and after it. Those could stop at 0.05 eV/Å, so either may be a shelf and no true minimum.", "top_above_the_reactants_eV": {"rev-vdW-DF2": 0.62, "r²SCAN+rVV10": 0.66, "optB88-vdW": 0.56, "RPBE": 0.61, "range": "0.10 eV, 16% of their mean size (0.10 eV without RPBE)"}, "reaction_energy_eV": {"rev-vdW-DF2": 0.18, "r²SCAN+rVV10": 0.22, "optB88-vdW": 0.1, "RPBE": 0.11, "range": "0.12 eV, 79% of their mean size (0.12 eV without RPBE)", "signs": "agree"}, "rates": {"about": "By transition-state theory, at kT/h over the highest in free energy of the top and the two sides, with no tunnelling, diffusion or count of equivalent paths. Where two fragments meet, a constant is per site, and is to be multiplied by both coverages. The adsorbate's atoms vibrate harmonically on a rigid slab, with imaginary modes and those under 50 cm⁻¹ raised to that, which understates the entropy of what is loosely bound.", "°C": [200, 300, 400], "forward": {"rev-vdW-DF2_zero_point_change_to_the_top_eV": -0.01, "rev-vdW-DF2_prefactor_over_the_top_at_300_°C_per_s": "4.4e+13", "log10_rate_constant_per_s": {"rev-vdW-DF2": [7.1, 8.3, 9.2], "r²SCAN+rVV10": [6.7, 7.9, 8.8], "optB88-vdW": [7.7, 8.8, 9.6], "RPBE": [7.2, 8.4, 9.2], "range": [1.0, 0.9, 0.8], "range_without_RPBE": [1.0, 0.9, 0.8]}}, "backward": {"rev-vdW-DF2_zero_point_change_to_the_top_eV": 0.03, "rev-vdW-DF2_prefactor_over_the_top_at_300_°C_per_s": "3.0e+12", "log10_rate_constant_per_s": {"rev-vdW-DF2": [7.5, 8.3, 8.9], "r²SCAN+rVV10": [7.4, 8.3, 8.9], "optB88-vdW": [7.3, 8.2, 8.9], "RPBE": [6.8, 7.8, 8.5], "range": [0.7, 0.5, 0.4], "range_without_RPBE": [0.2, 0.1, 0.0]}}}, "in_rev-vdW-DF2": {"apart": {"cyclo[CH(SiH)CHCHCHCH]*": "Si to 3 Ni and 3 Si; H to 1 Ni; C to 1 Ni (×4)", "(Cp)*": "C to 1 Ni (×5)", "SiH*": "Si to 4 Ni and 3 Si"}, "along_the_path": {"before": {"eV_against_the_top_on_the_structures_mesh": -0.53, "parting_Si1–C3_Å": 1.95, "bonded": "Si to 2 Ni and 1 Si; C to 1 Ni (×4)"}, "top": {"eV_against_the_top_on_the_structures_mesh": 0.0, "parting_Si1–C3_Å": 2.61, "bonded": "Si to 3 Ni and 3 Si; C to 1 Ni (×4)"}, "after": {"eV_against_the_top_on_the_structures_mesh": -0.22, "parting_Si1–C3_Å": 3.48, "bonded": "Si to 4 Ni and 3 Si; C to 1 Ni (×4)"}}, "at_the_top": {"bonds_to_the_slab_Å": {"Si1–Ni(s)": [2.26, 2.26, 2.51], "Si1–Si(s)": [2.6, 2.78, 2.78], "C5–Ni(s)": [2.18], "C7–Ni(s)": [2.11], "C9–Ni(s)": [2.11], "C11–Ni(s)": [2.18]}, "own_bonds_Å": {"Si1–H2": 1.5, "C3–C5": 1.44, "C5–C7": 1.42, "C7–C9": 1.49, "C3–C11": 1.44, "C9–C11": 1.42}, "bader_charge_e": 0.11, "bader_charges_e": {"Si1": 1.03, "C3": -0.13, "C5": -0.1, "C7": -0.12, "C9": -0.12, "C11": -0.1}, "work_function_eV": {"clean": 4.95, "with_it": 4.33}, "d_band_centre_of_the_bonded_atoms_when_clean_eV": -1.52, "largest_move_of_a_slab_atom_Å": 0.45, "wavenumbers_cm-1": "193i 82 91 136 157 273 275 283 305 526 575 579 591 681 733 764 765 779 849 851 941 972 1016 1029 1049 1227 1284 1305 1363 1385 2060 3088 3089 3101 3104 3113", "structure_Å": "Si1 0.00 0.00 0.56; H2 0.68 0.72 1.69; C3 -1.32 -1.39 2.33; H4 -0.67 -0.71 2.89; C5 -2.73 -1.18 2.15; H6 -3.26 -0.29 2.47; C7 -3.33 -2.43 1.82; H8 -4.36 -2.69 2.06; C9 -2.25 -3.45 1.82; H10 -2.46 -4.49 2.06; C11 -1.03 -2.79 2.15; H12 -0.11 -3.27 2.47; Ni(s) 0.27 0.29 -1.92; Si(s) -1.39 -1.47 -1.08; Si(s) 2.52 -0.15 -0.60; Si(s) -0.28 2.51 -0.60; Ni(s) 0.85 -1.74 -0.60; Ni(s) -1.79 0.75 -0.60; Ni(s) -3.46 -1.22 0.10; Ni(s) -1.03 -3.52 0.10"}}, "run_times": ["a search for a fragment's poses with the learned potential PET-MAD (84 atoms): 677 s on 16 vCPUs (AMD EPYC).", "a search for a step's saddles with the learned potential PET-MAD (84 atoms): 1,232 s on 16 vCPUs (AMD EPYC).", "rev-vdW-DF2 search for a saddle and its ends in our DFT code, with the learned potential PET-MAD choosing the steps, 2 runs (84 atoms): 108 to 365 s each on 16 vCPUs (AMD EPYC).", "rev-vdW-DF2 relaxation of a slab in our DFT code (72 atoms): 23 s on 16 vCPUs (AMD EPYC).", "rev-vdW-DF2 single point on a slab in our DFT code, with a search for lower electronic states, 3 runs (72 to 84 atoms): 21 to 200 s each on 16 vCPUs (AMD EPYC).", "r²SCAN+rVV10 single point on a slab in our DFT code, with a search for lower electronic states, 2 runs (72 to 84 atoms): 89 to 210 s each on 16 vCPUs (AMD EPYC, Intel Xeon).", "optB88-vdW single point on a slab in our DFT code, with a search for lower electronic states, 2 runs (72 to 84 atoms): 32 to 44 s each on 16 vCPUs (AMD EPYC).", "RPBE single point on a slab in our DFT code, with a search for lower electronic states, 2 runs (72 to 84 atoms): 26 to 37 s each on 16 vCPUs (AMD EPYC).", "searches for saddles and their ends with a learned potential, and not DFT (84 atoms): 21 s on one shared H100.", "rev-vdW-DF2 force constants of an adsorbate by finite differences in our DFT code, 2 runs (84 atoms): 460 to 816 s each on 16 vCPUs (AMD EPYC, Intel Xeon)."]}